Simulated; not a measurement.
{"formula": "K6CuF12", "space_group": "R-3", "property": "magnetic ground state among collinear orders", "method": {"name": "r²SCAN", "program": "dft", "known_error": "On insulators without a U in our tests, it told rightly whether a magnet has a net moment or is an antiferromagnet in 124 of 135, missed measured ordered moments by 0.4 μB on average, and gave an order to 9 of 22 that really have none. Its competing phases and elements may have used any of our builds. Put on one zero, their energies agreed within 0.13 meV per atom in nine of ten, but about one magnetic run in fifty ended in another state."}, "notes": ["The moments are spins alone, and a site's is that within a sphere whose radius is about 0.4 of its atom's shortest bond.", "A label such as F1 counts that element's sites, in the structure's order."], "caution": "Some of these results are doubtful; see the notes after them.", "values": {"magnetic_order": "ferromagnetic", "kind_of_order_is_decided_in_this_method": false, "net_moment_μB_per_formula_unit": 5.0, "magnetisation_T": 0.17, "site_moments_μB": {"Cu": 1.22, "F1": 0.13, "F2": 0.48}, "list_of_orders": [{"order": "parallel spins on Cu, with other directions of the spins on F (a net 1.0 μB per formula unit)", "energy_meV_per_magnetic_atom": -0.1}, {"order": "spins opposed in 2/3 of the Cu–Cu pairs at 7.09 Å, with other directions of the spins on F (a net 3.0 μB per formula unit)", "energy_meV_per_magnetic_atom": 0.0}, {"order": "spins opposed in all of the Cu–Cu pairs at 7.09 Å, with other directions of the spins on F (a net 3.0 μB per formula unit)", "energy_meV_per_magnetic_atom": 0.0}, {"order": "spins opposed in 1/3 of the Cu–Cu pairs at 7.09 Å, with other directions of the spins on F (a net 3.0 μB per formula unit)", "energy_meV_per_magnetic_atom": 0.0}, {"order": "parallel spins (a net 5.0 μB per formula unit)", "energy_meV_per_magnetic_atom": 0}]}, "structure": {"cell": {"a": 10.778, "c": 10.213}, "sites": [["K", "18f", 0.0574, 0.486, 0.3292], ["Cu", "3a", 0, 0, 0], ["F", "18f", 0.0328, 0.1606, 0.8959], ["F", "18f", 0.0668, 0.4938, 0.0618]], "relaxed_in": "r²SCAN", "starting_structure": "a calculated one from the Alexandria database"}, "ground_state": {"method": "r²SCAN", "program": "dft", "energy_above_hull_meV_per_atom": 47}, "notes_on_the_results": {"notes": ["By their coarse meshes of k-points, the list's energies can be several meV off.", "The magnetic order is undecided, since the lowest states are too close to rank with confidence. One of them has a net moment of 1.0 μB per formula unit, and the values are for another.", "No state is clearly lower than this one, of those found from 22 collinear starts. The list's distances and energies, per Cu, are from rougher runs with fewer k-points, on one structure close to the final one. In the rougher runs, an opposed order at +3.1 meV per Cu has a gap in r²SCAN that is 0.16 eV wider than parallel spins'. In the list, each spin on F was started as it lies to its nearest metal spin in this state, unless it has other directions. With the full k-points, but no atom moved, the lowest start with other directions of those spins lies 0.1 meV per Cu below this state. The list leaves out further states, from +1.1 up.", "Without a U, the gap in r²SCAN of a compound with moments on an open d shell can be several times too narrow."]}}